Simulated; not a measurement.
{"formula": "MgTiO3", "space_group": "R3c", "property": "core-level binding energy in X-ray photoemission", "of": {"line": "Mg 2p3/2"}, "method": {"name": "HSE06 without the valence electrons' spin–orbit coupling, with a core electron taken out of one atom in a supercell of 80 atoms, and the valence electrons relaxed (ΔSCF)", "program": "dft", "known_error": "In our tests without moments, this calculation in HSE06 missed 25 measured lines of B to Ti by 0.45 eV on average, mostly on the low side."}, "notes": ["The hole leaves the supercell charged. The DFT code adds 0.47 eV for its periodic images, with the electrons' permittivity of 4.4 to 4.9 that it gives in r²SCAN.", "Counted from the valence band's top, an energy tells as much of that top as of the atom's charge, and a spectrum that is counted from the Fermi level would lie higher.", "The energies are the calculation's own, with no measured line to set their scale. In the supercell, the DFT code's search for a lower state of the electrons was off. Satellites, vibrations and surfaces are left out.", "The remaining notes are on the crystal's structure and ground state.", "In a wide-gap oxide of Ti, V, Nb, Ta, Mo or W, the gap in r²SCAN is typically 0 to 15% below the measured edge of absorption, by our tests."], "caution": "The crystal's structure or ground state is in some doubt; see the notes after the results.", "structure": {"cell": {"a": 5.069, "c": 13.74}, "sites": [["Mg", "6a", 0, 0, 0], ["Ti", "6a", 0, 0, 0.2141], ["O", "18b", 0.0426, 0.3465, 0.2735]], "relaxed_in": "r²SCAN", "starting_structure": "a calculated one from the Materials Cloud three-dimensional crystals database, as copied in the data set Massive Atomic Diversity"}, "values": {"binding_energy_from_the_valence_band_top_eV": 46.35, "counted_from": "the valence band's top"}, "ground_state": {"method": "r²SCAN", "program": "dft", "energy_above_hull_meV_per_atom": 21, "magnetic_order": "none"}, "notes_on_the_results": {"notes": ["The same calculation in plain r²SCAN gives 48.43 eV. Part of that difference is the core's own, and alike in all of the element's crystals.", "The remaining notes are on the crystal's structure and ground state.", "The crystal lies 21 meV per atom above another structure of this formula, a measured one (COD 9003758) in space group R-3."]}, "run_times": {"this_property": ["HSE06 single point (10 atoms, 72 k-points): 6 s on 16 vCPUs (AMD EPYC).", "r²SCAN DFPT permittivity and Born charges with their ground state (10 atoms, 108 k-points, 108-point k-mesh for the density and further k-points of its own for the field's response): 8 s on 4 vCPUs (AMD EPYC).", "pydefect, image-charge correction: 2 s on 4 vCPUs (AMD EPYC).", "HSE06 ΔSCF core-level binding energy from a ground state and a spin-polarised core-hole run (80 atoms, 9 k-points): 16 min on 16 vCPUs (AMD EPYC).", "r²SCAN single point (10 atoms, 72 k-points): 3 s on 4 vCPUs (AMD EPYC).", "r²SCAN ΔSCF core-level binding energy from a ground state and a spin-polarised core-hole run (80 atoms, 9 k-points): 40 s on 16 vCPUs (AMD EPYC).", "Together these used 4.4 vCPU-hours."]}}